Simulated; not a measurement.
{"reaction": "[Sc(C₂H₇O₇P₂)(H₂O)₆]²⁺ ⇌ [Sc(C₂H₆O₇P₂)(H₂O)₅]⁺ + H₂O + H⁺", "what": "Loss of a proton from Sc(III) with 1 × 1-hydroxyethane-1,1-diphosphonate, at a net charge of +2", "ligand": {"name": "1-hydroxyethane-1,1-diphosphonate", "as_a_neutral_molecule": "C₂H₈O₇P₂", "SMILES_without_its_movable_protons,_and_with_its_donors_numbered": "[O-:1]P([O-:2])(=[O:3])C(C)([O-:7])P([O-:4])([O-:5])=[O:6]"}, "about": "An equilibrium in water at 25 °C and infinite dilution, of the sort that decides what wet etches, cleans and polishes dissolve and keep in solution. A complex here has one central atom, and is given in its lowest form found, with whatever number of bound waters that has. Ions and ligands are crossed to fill series, so many of these species would really precipitate, polymerise or react further, or form too slowly to be seen, and none of that is considered.", "series": ["Loss of a proton from M(III) with 1 × 1-hydroxyethane-1,1-diphosphonate, at a net charge of +2", "Loss of a proton from Sc(III) with 1 × L, at a net charge of +2", "Loss of a proton from Sc(III) with n × 1-hydroxyethane-1,1-diphosphonate, at a net charge of +4 − 2n", "Loss of a proton from Sc(III) with 1 × 1-hydroxyethane-1,1-diphosphonate, at a net charge of q"], "method": {"solvent": "There are two models of the water, both inside a continuum. The fuller one gives each solute 12 explicit outer waters, beyond any that are bound to its centre. The other has no outer waters. The continuum has no hydrogen bonds, and hydrates small or highly charged ions too weakly, so without outer waters a reaction that neutralises charge is often too favourable by many powers of ten.", "structures": "The learned potential OrbMol-v2, with a cheap continuum and corrections from DFT, searched the number of bound waters, the donors, the protons' places, the shape and the conformation. The lowest forms were then relaxed in B3LYP-D4 by PySCF, in C-PCM water with SMD's radii, with def2-SVP on H to F, def2-TZVP on heavier atoms (less the main groups' f functions), and diffuse functions on N, chalcogens and halogens. They were ranked by their free energy in ωB97M-V, the main method, less 8 kJ/mol for each bound water, which is our estimate of its gain from outer waters. The lowest was given outer waters, as were any close second and any likely form with one or two more bound waters, which may last only among outer ones. The lowest of those was then taken, by that method and the potential's vibrations, or by DFT's own where those were in doubt. It's used in every method. The model with no outer waters uses the form from which that cluster was begun, which needn't be its own lowest. Except under its clusters, a species is described below as it is with no outer waters.", "outer_waters": "The learned potential searched about 250 arrangements of the outer waters on that form, and B3LYP-D4 relaxed the whole of the likeliest cluster in which the solute keeps its protons and ligands. Its vibrations are from one-sided differences of DFT's forces, less the potential's estimate of their anharmonic error. A solute X has the chemical potential of X(H₂O)₁₂, less that of (H₂O)₁₂ at a twelfth of the liquid's concentration. One minimum so stands for the liquid's many arrangements. Bound waters may come off as it relaxes, which leaves more than 12 outer ones, and those further ones are subtracted at water's own chemical potential. The solute's conformation isn't searched again among the waters, so it may keep an inner hydrogen bond that they would really open. A free ligand, or an ion with only water's ligands, usually has the mean of two or three independent searches. Any CCSD(T) value with outer waters is ωB97M-V's, plus what CCSD(T) changes in the reaction without them, in which each proton is for this counted as H₃O⁺ less H₂O. There is none if a species has another form among the waters.", "free_energies": "All methods share the terms for nuclear motion: a rigid rotor with B3LYP-D4's unscaled harmonic vibrations, from differences of its forces, with Grimme's free-rotor entropy for modes under about 100 cm⁻¹. Small imaginary wavenumbers, which waters' nearly free turns often give, count as real. The terms include the spin's multiplicity and the symmetry number, which for a complex and its clusters is that of its donors on the nearest ideal polyhedron, halved if it's chiral and its ligand isn't. A linear complex has the whole molecule's, if that is larger. Other forms, conformers and orbital degeneracy aren't counted. Solutes are at 1 mol/L, and water is the pure liquid.", "energies": "Final energies are single points by PySCF, in the def2-TZVPD basis with density fitting, in SMD's continuum of water at 25 °C, with SMD18's radii for Br and I and at least 2 Å for each metal. Elements past Kr have def2's scalar-relativistic core potentials, and there is no other relativity, no spin–orbit coupling and no counterpoise correction. The second continuum is C-PCM, with 1.2 times the van der Waals radii (1.32 Å for H, and at least 2.4 Å for metals) and no surface tensions. The values in a vacuum are on the same structures. There most ions with two or more negative charges don't bind their last electrons, which only the basis holds in.", "water": "With outer waters, a water molecule's chemical potential is the step from (H₂O)₁₂ to (H₂O)₁₃, by the means of about 16 searches of each. Without them, it's that of one molecule in the continuum, at 55.34 mol/L.", "protons": "With outer waters, the proton's chemical potential is calculated, as the step from (H₂O)₁₂ to H⁺(H₂O)₁₂. Without them it isn't calculated: its hydration free energy is −1112.5 kJ/mol, which Tissandier and colleagues derived from measurements (as given by Kelly, Cramer and Truhlar, J. Phys. Chem. B 111, 408).", "properties": "Charges, spins and Wiberg's bond orders are of ωB97M-V's orbitals in SMD, in intrinsic atomic orbitals that are built on the free atoms' Hartree–Fock orbitals. The frontier levels are that calculation's too, where the lowest empty one is often a diffuse state, and the dipole is about the centre of mass.", "tests": "Of 464 species that were searched again with twice the starts, 13 came out over 14 kJ/mol lower with outer waters, which is 2.5 powers of ten in a constant, and 13 as much higher. The largest fall was 25 kJ/mol. Of 925 searches of outer waters on ions that had several, 1 ended over 25 kJ/mol above their middle one, or the lower of two. Such a stray is left out, but wouldn't be noticed in a complex with a ligand, which nearly always has only one. In 189 reactions with no outer waters, ωB97M-V/def2-QZVPPD was 2.9 kJ/mol from the main method on average (4.2% of their free energies' mean size). In 189 reactions with no outer waters, ωB97M-V by Psi4 was 0.9 kJ/mol from the main method on average (1.3% of their free energies' mean size).", "runs": "The runs below include those on rival forms, whose warnings needn't apply to the forms that are used."}, "results": [{"model": "with 12 outer waters", "equation": "[Sc(C₂H₇O₇P₂)(H₂O)₆]²⁺ ⇌ [Sc(C₂H₆O₇P₂)(H₂O)₅]⁺ + H₂O + H⁺", "known_error": "Against 183 pKa values of complexes and oxoacids that were measured, or follow from measured constants, ωB97M-V's values with 12 outer waters were 1.6 powers of ten off on average (26% of their mean size), with a mean error of −0.3. The other methods' average misses were: PBE0-D3(BJ) 2.2, r²SCAN-D4 2.6, CCSD(T) 2.1 (on 81). Between like-charged cases that differ only in the ion or the ligand, the 1548 changes were off by 55% of their measured mean size, and 90% of the 1221 of a power of ten or more had the right sign. Within one oxidation state, the 563 changes were off by 80% of their measured mean size, and 85% of the 362 of a power of ten or more had the right sign. The check of ωB97M-V, whose marks were 2 powers of ten, 50% and 85%, was missed. For the 27 with this case's charges, the mean error was −0.4, with a standard deviation of 1.6. For the 4 with this ion, the mean error was −0.2. For the 4 with this ligand, the mean error was +0.4.", "scatter": "Independent searches of one solute's outer waters scatter by about 6 kJ/mol, which here is a standard deviation of about 1.4 in the value.", "pKa": {"ωB97M-V": -0.5, "PBE0-D3(BJ)": -3.5, "r²SCAN-D4": -1.4}, "agreement": "The 3 methods agree in sign, and span 3.0. They share the structures and the model of the water, whose errors aren't in that spread."}, {"model": "with no outer waters", "equation": "[Sc(C₂H₇O₇P₂)(H₂O)₆]²⁺ ⇌ [Sc(C₂H₆O₇P₂)(H₂O)₅]⁺ + H₂O + H⁺", "known_error": "Against 184 pKa values of complexes and oxoacids that were measured, or follow from measured constants, ωB97M-V's values with no outer waters were 3.7 powers of ten off on average (61% of their mean size), with a mean error of −1.6. The other methods' average misses were: PBE0-D3(BJ) 3.7, r²SCAN-D4 3.6, LC-ωPBE-D3(BJ) 3.8, CCSD(T) 4.3 (on 98). Between like-charged cases that differ only in the ion or the ligand, the 1583 changes were off by 91% of their measured mean size, and 87% of the 1256 of a power of ten or more had the right sign. Within one oxidation state, the 564 changes were off by 118% of their measured mean size, and 85% of the 363 of a power of ten or more had the right sign. The check of ωB97M-V, whose marks were 2 powers of ten, 50% and 85%, was missed. For the 27 with this case's charges, the mean error was −3.1, with a standard deviation of 2.6. For the 4 with this ion, the mean error was −1.9. For the 4 with this ligand, the mean error was +0.4.", "pKa": {"ωB97M-V": -6.7, "PBE0-D3(BJ)": -5.3, "r²SCAN-D4": -5.4, "LC-ωPBE-D3(BJ)": -5.4}, "agreement": "The 4 methods agree in sign, and span 1.4, or 21% of ωB97M-V's value. They share the structures and the model of the water, whose errors aren't in that spread.", "in_another_continuum": {"ωB97M-V in C-PCM": -6.0}}], "free_energy's_parts_kJ_per_mol": {"ωB97M-V energy in a vacuum": 830.4, "ωB97M-V SMD solvation": 321.9, "the protons' cited hydration": -1112.5, "B3LYP-D4 nuclear motion, with spin and symmetry": -78.2, "total with no outer waters": -38.4, "ωB97M-V change to the model with outer waters": 35.6, "total with 12 outer waters": -2.9}, "species": [{"species": "[Sc(C₂H₇O₇P₂)(H₂O)₆]²⁺", "spin": "singlet", "coordination_number": 8, "shape": "square antiprismatic", "bonds_to_the_centre": [{"donor": "phosphoryl O of C₂H₇O₇P₂", "B3LYP-D4_lengths_Å": [2.13, 2.193], "ωB97M-V_bond_orders": [0.45, 0.38]}, {"donor": "H₂O", "B3LYP-D4_lengths_Å": [2.249, 2.259, 2.26, 2.282, 2.289, 2.291], "ωB97M-V_bond_orders": [0.32, 0.3, 0.3, 0.3, 0.29, 0.28]}], "ωB97M-V_charges_e": {"Sc": 1.42, "C₂H₇O₇P₂": -0.33, "H₂O, on average": 0.15}, "the_ligands'_movable_protons_are_on": {"phosphoryl O": 3, "alcohol O": 1}, "most_positive_proton": {"on": "O", "ωB97M-V_charge_e": 0.455, "B3LYP-D4_bond_length_Å": 0.975}, "ωB97M-V_levels_eV": {"highest filled": -10.516, "lowest empty": 0.357}, "ωB97M-V_dipole_D": 20.28, "ωB97M-V_SMD_solvation_energy_kJ_per_mol": -858.2, "B3LYP-D4_zero_point_energy_kJ_per_mol": 708.4, "symmetry_number": 1.0, "searched": {"relaxations by the learned potential": 308, "constitutions ranked by DFT": 32, "forms that DFT began to relax": 9}, "other_forms": [{"form": "[Sc(C₂H₇O₇P₂)(H₂O)₅]²⁺", "spin": "singlet", "shape": "capped trigonal prismatic", "donors": {"phosphoryl O of C₂H₇O₇P₂": 2, "H₂O": 5}, "the_ligands'_movable_protons_are_on": {"phosphoryl O": 3, "alcohol O": 1}, "free_energy_above_it_with_no_outer_waters_kJ_per_mol": {"ωB97M-V": -4.9, "PBE0-D3(BJ)": -10.8, "r²SCAN-D4": -4.4, "LC-ωPBE-D3(BJ)": -11.9}}, {"form": "[Sc(C₂H₇O₇P₂)(H₂O)₇]²⁺", "spin": "singlet", "shape": "square antiprismatic", "donors": {"phosphoryl O of C₂H₇O₇P₂": 1, "H₂O": 7}, "the_ligands'_movable_protons_are_on": {"phosphoryl O": 3, "alcohol O": 1}, "free_energy_above_it_with_no_outer_waters_kJ_per_mol": {"ωB97M-V": 21.9, "PBE0-D3(BJ)": 16.6, "r²SCAN-D4": 15.6, "LC-ωPBE-D3(BJ)": 22.8}}], "B3LYP-D4_harmonic_wavenumbers_cm⁻¹": "49i 49 61 73 99 114 133 136 149 158 164 170 175 181 183 188 194 203 209 215 220 223 230 237 240 250 253 259 272 281 282 290 301 308 318 327 332 353 364 370 380 393 394 407 412 425 443 456 463 497 512 528 543 556 571 580 603 608 628 636 779 812 877 887 896 904 944 969 1018 1056 1087 1091 1120 1131 1172 1185 1308 1389 1434 1442 1552 1554 1576 1586 1593 1637 3047 3136 3156 3442 3447 3479 3725 3730 3734 3743 3747 3747 3752 3796 3799 3819 3824 3828 3837", "B3LYP-D4_atoms_Å": "Sc 0.000 0.000 0.000; O 1.745 -1.474 -3.151; P 1.423 -2.318 -1.954; O 0.294 -1.817 -1.071; O 1.127 -3.804 -2.425; C 2.946 -2.357 -0.900; C 4.080 -3.150 -1.544; O 2.576 -2.887 0.376; P 3.367 -0.578 -0.670; O 2.188 0.130 -0.083; O 3.865 -0.021 -2.051; O 4.670 -0.434 0.194; H 3.777 -4.202 -1.642; H 4.981 -3.096 -0.914; H 4.324 -2.757 -2.540; O -0.965 0.818 1.908; O 0.591 2.175 0.155; O 0.776 -1.273 1.684; O 0.274 0.675 -2.162; O -1.764 -1.365 0.522; O -1.881 1.053 -0.673; H 0.743 -4.393 -1.750; H 3.374 -3.143 0.868; H 3.260 -0.308 -2.779; H 4.548 -0.484 1.160; H -1.384 0.152 2.477; H -0.384 1.332 2.491; H 1.507 2.342 0.430; H 0.036 2.833 0.603; H 0.104 -1.754 2.192; H 1.410 -1.950 1.350; H 0.799 0.059 -2.721; H 0.698 1.544 -2.240; H -1.614 -2.237 0.120; H -2.627 -1.069 0.192; H -2.348 1.562 0.009; H -1.801 1.636 -1.445", "forms_compared_with_outer_waters": {"about": "Each is from its own search, and as DFT left it. Their free energies are by ωB97M-V and the learned potential's vibrations, and are unsure by about 10 kJ/mol. ", "forms": [{"form": "[Sc(C₂H₇O₇P₂)(H₂O)₆]²⁺", "spin": "singlet", "shape": "square antiprismatic", "donors": {"phosphoryl O of C₂H₇O₇P₂": 2, "H₂O": 6}, "the_ligands'_movable_protons_are_on": {"phosphoryl O": 3, "alcohol O": 1}, "free_energy_kJ_per_mol": 0}, {"form": "[Sc(C₂H₇O₇P₂)(H₂O)₅]²⁺", "spin": "singlet", "shape": "capped octahedral", "donors": {"phosphoryl O of C₂H₇O₇P₂": 2, "H₂O": 5}, "the_ligands'_movable_protons_are_on": {"phosphoryl O": 3, "alcohol O": 1}, "free_energy_kJ_per_mol": 19}, {"form": "[Sc(C₂H₇O₇P₂)(H₂O)₇]²⁺", "spin": "singlet", "shape": "square antiprismatic", "donors": {"phosphoryl O of C₂H₇O₇P₂": 1, "H₂O": 7}, "the_ligands'_movable_protons_are_on": {"phosphoryl O": 3, "alcohol O": 1}, "free_energy_kJ_per_mol": 35}]}, "its_clusters_with_outer_waters": [{"hydrogen_bonds_given_to_the_outer_waters": 12, "hydrogen_bonds_taken_from_them": 6, "ωB97M-V_charge_on_them_e": 0.77, "B3LYP-D4_bonds_to_the_centre_Å": {"phosphoryl O of C₂H₇O₇P₂": [2.129, 2.158], "H₂O": [2.235, 2.249, 2.278, 2.29, 2.319, 2.343]}, "ωB97M-V_chemical_potential_less_that_with_no_outer_waters_kJ_per_mol": -67.1}], "the_first_cluster's_B3LYP-D4_atoms_Å": "Sc 0.000 0.000 0.000; O 2.240 -1.126 -3.019; P 1.765 -2.082 -1.962; O 0.499 -1.664 -1.230; O 1.544 -3.506 -2.611; C 3.073 -2.323 -0.664; C 4.330 -2.978 -1.236; O 2.456 -3.136 0.348; P 3.429 -0.681 0.107; O 2.147 0.098 0.195; O 4.568 0.040 -0.663; O 4.063 -0.955 1.512; H 4.088 -3.994 -1.580; H 5.117 -3.044 -0.471; H 4.718 -2.400 -2.085; O -1.026 0.568 1.919; O 0.570 2.175 0.432; O 0.529 -1.606 1.588; O 0.513 0.883 -2.108; O -1.846 -1.331 0.116; O -1.761 1.083 -0.848; H 1.167 -4.193 -1.963; H 3.136 -3.444 1.008; H 4.311 0.500 -1.584; H 3.424 -0.798 2.298; H -1.358 -0.177 2.463; H -0.699 1.257 2.542; H 1.203 2.199 1.198; H -0.148 2.809 0.670; H -0.221 -1.985 2.095; H 1.078 -2.333 1.215; H 1.064 0.251 -2.620; H 1.036 1.706 -2.092; H -1.744 -2.313 0.140; H -2.456 -1.136 -0.611; H -2.434 1.551 -0.278; H -1.533 1.685 -1.571; O 0.755 -5.121 -0.717; H -0.121 -4.804 -0.395; H 1.395 -4.660 -0.136; O 4.294 2.843 0.581; H 4.725 2.004 0.345; H 3.689 3.007 -0.174; O -0.164 2.628 3.564; H -0.260 2.653 4.528; H 0.798 2.677 3.376; O 3.841 1.089 -2.800; H 3.226 0.356 -3.043; H 3.270 1.817 -2.468; O -1.319 3.899 1.466; H -0.992 3.636 2.359; H -1.225 4.862 1.413; O 2.301 -0.447 3.292; H 2.342 -0.848 4.173; H 1.543 -0.871 2.813; O 2.362 2.271 2.495; H 3.129 2.469 1.904; H 2.465 1.341 2.787; O -1.639 -4.066 0.271; H -1.711 -4.307 1.210; H -2.413 -4.478 -0.146; O -3.492 2.489 0.619; H -2.806 3.073 1.023; H -3.877 1.997 1.360; O -1.675 -1.854 3.172; H -1.593 -2.013 4.126; H -2.516 -2.264 2.913; O 4.335 -3.831 2.148; H 4.632 -2.910 2.250; H 3.983 -4.077 3.018; O 2.302 3.067 -1.469; H 2.110 3.950 -1.818; H 1.643 2.903 -0.748"}, {"species": "[Sc(C₂H₆O₇P₂)(H₂O)₅]⁺", "spin": "singlet", "coordination_number": 7, "shape": "capped trigonal prismatic", "opposite_each_other": ["H₂O and H₂O", "H₂O and phosphoryl O of C₂H₆O₇P₂", "H₂O and phosphoryl O of C₂H₆O₇P₂"], "bonds_to_the_centre": [{"donor": "phosphoryl O of C₂H₆O₇P₂", "B3LYP-D4_lengths_Å": [2.039, 2.113], "ωB97M-V_bond_orders": [0.55, 0.46]}, {"donor": "H₂O", "B3LYP-D4_lengths_Å": [2.203, 2.234, 2.238, 2.239, 2.275], "ωB97M-V_bond_orders": [0.33, 0.32, 0.32, 0.33, 0.3]}], "ωB97M-V_charges_e": {"Sc": 1.42, "C₂H₆O₇P₂": -1.22, "H₂O, on average": 0.16}, "the_ligands'_movable_protons_are_on": {"phosphoryl O": 2, "alcohol O": 1}, "most_positive_proton": {"on": "O", "ωB97M-V_charge_e": 0.441, "B3LYP-D4_bond_length_Å": 0.974}, "ωB97M-V_levels_eV": {"highest filled": -10.078, "lowest empty": 0.398}, "ωB97M-V_dipole_D": 27.97, "ωB97M-V_SMD_solvation_energy_kJ_per_mol": -505.5, "B3LYP-D4_zero_point_energy_kJ_per_mol": 614.1, "symmetry_number": 1, "searched": {"relaxations by the learned potential": 308, "constitutions ranked by DFT": 32, "forms that DFT began to relax": 9}, "other_forms": [{"form": "[Sc(C₂H₆O₇P₂)(H₂O)₆]⁺", "spin": "singlet", "shape": "square antiprismatic", "donors": {"phosphoryl O of C₂H₆O₇P₂": 2, "H₂O": 6}, "the_ligands'_movable_protons_are_on": {"phosphoryl O": 2, "alcohol O": 1}, "free_energy_above_it_with_no_outer_waters_kJ_per_mol": {"ωB97M-V": 5.0, "PBE0-D3(BJ)": 11.5, "r²SCAN-D4": 4.7, "LC-ωPBE-D3(BJ)": 11.4}}, {"form": "[Sc(C₂H₆O₇P₂)(H₂O)₄]⁺", "spin": "singlet", "shape": "octahedral", "donors": {"phosphoryl O of C₂H₆O₇P₂": 2, "H₂O": 4}, "the_ligands'_movable_protons_are_on": {"phosphoryl O": 2, "alcohol O": 1}, "free_energy_above_it_with_no_outer_waters_kJ_per_mol": {"ωB97M-V": -2.5, "PBE0-D3(BJ)": -8.3, "r²SCAN-D4": -1.2, "LC-ωPBE-D3(BJ)": -8.3}}], "B3LYP-D4_harmonic_wavenumbers_cm⁻¹": "47 68 84 89 107 117 139 149 164 166 180 185 187 200 205 214 217 221 240 242 243 249 250 257 270 273 286 302 308 318 323 326 334 339 359 363 373 382 396 405 427 450 466 508 521 533 537 556 579 592 624 645 673 781 818 858 870 920 937 960 1012 1049 1084 1112 1115 1137 1170 1223 1308 1386 1435 1444 1570 1572 1592 1608 1680 3042 3128 3148 3379 3409 3441 3738 3746 3746 3748 3750 3791 3795 3826 3828 3830", "B3LYP-D4_atoms_Å": "Sc 0.000 0.000 0.000; O -0.442 0.635 -1.886; P -1.380 0.424 -3.082; O -0.695 -0.614 -4.086; O -1.777 1.646 -3.825; C -2.835 -0.516 -2.410; C -3.783 -0.951 -3.526; O -3.481 0.390 -1.501; P -2.150 -1.961 -1.473; O -1.560 -1.413 -0.181; O -1.184 -2.701 -2.357; O -3.363 -2.936 -1.128; H -4.086 -0.081 -4.126; H -4.682 -1.410 -3.088; H -3.306 -1.688 -4.186; O 0.516 -1.245 1.742; O 0.610 1.545 1.502; O -1.796 1.248 0.472; O 1.063 -1.700 -1.077; O 2.099 0.632 -0.431; H -0.628 -1.511 -3.677; H -4.355 0.041 -1.257; H -3.965 -2.625 -0.428; H 0.580 -0.874 2.637; H 0.150 -2.140 1.833; H -0.012 1.875 2.170; H 1.466 1.455 1.952; H -2.158 1.198 1.371; H -2.530 0.985 -0.137; H 0.422 -2.242 -1.596; H 1.552 -2.322 -0.516; H 2.330 1.575 -0.444; H 2.496 0.239 -1.224", "forms_compared_with_outer_waters": {"about": "Each is from its own search, and as DFT left it. Their free energies are by ωB97M-V and the learned potential's vibrations, and are unsure by about 10 kJ/mol. ", "forms": [{"form": "[Sc(C₂H₆O₇P₂)(H₂O)₅]⁺", "spin": "singlet", "shape": "capped octahedral", "donors": {"phosphoryl O of C₂H₆O₇P₂": 2, "H₂O": 5}, "the_ligands'_movable_protons_are_on": {"phosphoryl O": 2, "alcohol O": 1}, "free_energy_kJ_per_mol": 0}, {"form": "[Sc(C₂H₆O₇P₂)(H₂O)₅]⁺", "spin": "singlet", "shape": "pentagonal bipyramidal", "donors": {"phosphoryl O of C₂H₆O₇P₂": 2, "H₂O": 5}, "the_ligands'_movable_protons_are_on": {"phosphoryl O": 2, "alcohol O": 1}, "free_energy_kJ_per_mol": 17}]}, "its_clusters_with_outer_waters": [{"hydrogen_bonds_given_to_the_outer_waters": 9, "hydrogen_bonds_taken_from_them": 7, "ωB97M-V_charge_on_them_e": 0.32, "B3LYP-D4_bonds_to_the_centre_Å": {"phosphoryl O of C₂H₆O₇P₂": [2.085, 2.146], "H₂O": [2.157, 2.168, 2.232, 2.258, 2.297]}, "ωB97M-V_chemical_potential_less_that_with_no_outer_waters_kJ_per_mol": -47.6}], "the_first_cluster's_B3LYP-D4_atoms_Å": "Sc 0.000 0.000 0.000; O -0.184 0.187 -2.069; P -1.131 0.059 -3.253; O -0.663 -1.166 -4.163; O -1.259 1.277 -4.110; C -2.772 -0.486 -2.577; C -3.716 -0.965 -3.681; O -3.316 0.654 -1.894; P -2.390 -1.831 -1.365; O -1.801 -1.160 -0.126; O -1.488 -2.838 -2.030; O -3.766 -2.517 -0.972; H -3.821 -0.188 -4.451; H -4.707 -1.170 -3.251; H -3.345 -1.884 -4.154; O -0.055 -0.929 1.946; O 0.601 1.564 1.513; O -1.487 1.654 -0.179; O 0.813 -2.036 -0.684; O 2.105 0.402 -0.324; H -0.700 -2.010 -3.657; H -4.127 0.390 -1.403; H -4.442 -1.854 -0.624; H 0.459 -0.578 2.687; H -0.431 -1.816 2.212; H -0.155 1.947 2.001; H 1.148 2.301 1.150; H -1.818 1.977 0.695; H -2.270 1.362 -0.710; H 0.127 -2.432 -1.270; H 0.981 -2.748 -0.018; H 2.403 1.344 -0.259; H 2.547 -0.031 -1.096; O -3.409 -0.255 1.931; H -2.789 -0.641 1.268; H -3.492 -0.925 2.627; O 2.420 3.031 0.140; H 2.186 3.567 -0.668; H 3.209 3.439 0.528; O -3.104 -4.494 1.122; H -2.442 -4.029 1.680; H -3.447 -3.812 0.517; O 0.868 -4.291 0.851; H 0.232 -4.767 0.248; H 1.618 -4.887 0.995; O 2.904 -1.217 -2.336; H 2.231 -1.758 -1.867; H 3.743 -1.684 -2.207; O -5.189 -0.467 -0.141; H -6.149 -0.427 -0.011; H -4.764 -0.305 0.736; O -0.871 3.466 -2.312; H -0.981 2.797 -3.021; H -1.036 2.956 -1.493; O -0.981 -3.330 2.547; H -0.911 -3.571 3.483; H -0.247 -3.809 2.082; O -2.019 2.072 2.430; H -2.580 1.258 2.433; H -2.564 2.783 2.798; O -1.102 -5.262 -0.710; H -1.213 -4.465 -1.276; H -1.833 -5.164 -0.057; O 1.668 4.365 -2.063; H 0.745 4.027 -2.217; H 2.177 4.077 -2.836; O -3.599 2.675 -4.655; H -4.162 2.524 -3.882; H -2.787 2.156 -4.459"}], "run_times": ["a search by a learned potential (OrbMol-v2, with a cheap continuum), with single points and forces by B3LYP-D4 in C-PCM water in PySCF, 2 runs (39 to 40 atoms): 1,559 to 1,712 s each on 16 vCPUs (AMD EPYC).", "relaxation of the likeliest forms by B3LYP-D4 in C-PCM water, in PySCF, 2 runs (36 to 40 atoms): 1,605 to 1,654 s each on 16 vCPUs (AMD EPYC).", "a search by a learned potential (OrbMol-v2, with a cheap continuum), with single points by B3LYP-D4 in C-PCM water in PySCF (3 atoms): 18 s on 8 vCPUs (AMD EPYC).", "relaxation of the likeliest forms by B3LYP-D4 in C-PCM water, in PySCF (3 atoms): 17 s on 4 vCPUs (AMD EPYC).", "vibrations by B3LYP-D4 in C-PCM water, in PySCF (3 atoms): 5 s on 4 vCPUs (AMD EPYC).", "def2-TZVPD single points in PySCF, in four functionals in SMD water, and in ωB97M-V also in C-PCM and a vacuum (3 atoms): 11 s on 4 vCPUs (AMD EPYC).", "def2-TZVPD single points in PySCF, in four functionals in SMD water, and in ωB97M-V also in C-PCM and a vacuum, 4 runs (36 to 40 atoms): 816 to 1,114 s each on 16 vCPUs (AMD EPYC, Intel Xeon).", "def2-TZVPD single points in PySCF, in four functionals in SMD water, and in ωB97M-V also in C-PCM and a vacuum, 4 runs (30 to 34 atoms): 1,243 to 2,120 s each on 8 vCPUs (AMD EPYC, Intel Xeon).", "vibrations by B3LYP-D4 in C-PCM water, in PySCF, 9 runs (30 to 40 atoms): 1,399 to 2,664 s each on 32 vCPUs (AMD EPYC, Intel Xeon).", "a search of outer waters by a learned potential (OrbMol-v2, with a cheap continuum), 5 runs (69 to 76 atoms): 1,682 to 2,081 s each on 32 vCPUs (AMD EPYC, Intel Xeon).", "relaxation with outer waters by B3LYP-D4 in C-PCM water, in PySCF, 5 runs (69 to 76 atoms): 1,603 to 4,761 s each on 32 vCPUs (AMD EPYC).", "def2-TZVPD single points in PySCF, in three functionals in SMD water, 5 runs (69 to 76 atoms): 915 to 1,848 s each on 60 vCPUs (AMD EPYC, Intel Xeon).", "vibrations with outer waters by B3LYP-D4 in C-PCM water, in PySCF, 11 runs (69 to 73 atoms): 3,131 to 8,402 s each on 32 vCPUs (AMD EPYC, Intel Xeon)."]}